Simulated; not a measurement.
{"formula": "V3Co7", "space_group": "C2/m", "property": "electric field gradients and quadrupole couplings", "method": {"name": "r²SCAN", "program": "dft", "known_error": "In our tests on 74 crystals, none a known magnet or with a U, 83 quadrupole couplings lay typically 10% from the measured ones, but small ones can be far off, and in four salts with nearly degenerate d orbitals Fe's Mössbauer splittings were mostly 1.6 to 3 times too large."}, "notes": ["The gradients are for atoms at rest. Vzz is the tensor's principal value of largest size. A coupling is the size of eQVzz/h, for the isotope's tabulated quadrupole moment Q (Stone, IAEA, INDC(NDS)-0833, 2021). A site's number counts its element's sites in the structure's order.", "The gradients are those of the magnetic state, whose order, uneven filling of the orbitals or slight distortion can give a site a gradient or an asymmetry that the structure's symmetry forbids. Where it makes a site's atoms differ, the largest is given. An NQR line leaves out the hyperfine field of that order, which would split it.", "The remaining notes are on the crystal's structure and ground state.", "r²SCAN puts the magnetic metals Cr, Fe and Co too low in energy beside many of their compounds, so one that has been made can seem unstable, most of all where that element is among its competing phases.", "r²SCAN can give a metal moments that are too large, or that the real one lacks, and can choose the wrong order."], "caution": "Some of these results are doubtful; see the notes after them.", "structure": {"cell": {"a": 12.778, "b": 3.567, "c": 4.946, "beta": 103.56}, "sites": [["V", "2a", 0, 0, 0], ["V", "4i", 0.1925, 0, 0.6184], ["Co", "2c", 0, 0, 0.5], ["Co", "4i", 0.2025, 0, 0.1136], ["Co", "4i", 0.4005, 0, 0.6918], ["Co", "4i", 0.4005, 0, 0.1933]], "relaxed_in": "r²SCAN", "starting_structure": "a calculated one from the Alexandria database"}, "values": {"sites": {"V1": {"Vzz_1e21_V_per_m2": -1.03, "asymmetry": 0.49, "Vzz_axis": "towards a neighbouring Co", "isotope": "51V", "quadrupole_coupling_size_MHz": 1.29, "highest_NQR_line_MHz": 0.269}, "V2": {"Vzz_1e21_V_per_m2": 0.28, "asymmetry": 0.3, "Vzz_axis": "at 52° to its shortest bond (to Co)", "isotope": "51V", "quadrupole_coupling_size_MHz": 0.355, "highest_NQR_line_MHz": 0.075}, "Co1": {"Vzz_1e21_V_per_m2": 1.6, "asymmetry": 0.28, "isotope": "59Co", "quadrupole_coupling_size_MHz": 16.2, "highest_NQR_line_MHz": 3.44}, "Co2": {"Vzz_1e21_V_per_m2": 1.44, "asymmetry": 0.39, "isotope": "59Co", "quadrupole_coupling_size_MHz": 14.6, "highest_NQR_line_MHz": 3.09}, "Co3": {"Vzz_1e21_V_per_m2": 1.49, "asymmetry": 0.84, "isotope": "59Co", "quadrupole_coupling_size_MHz": 15.2, "highest_NQR_line_MHz": 3.0}, "Co4": {"Vzz_1e21_V_per_m2": -3.07, "asymmetry": 0.01, "isotope": "59Co", "quadrupole_coupling_size_MHz": 31.1, "highest_NQR_line_MHz": 6.67}}}, "ground_state": {"method": "r²SCAN", "program": "dft", "energy_above_hull_meV_per_atom": 83, "magnetic_order": "ferrimagnetic", "kind_of_order_is_decided_in_this_method": false}, "notes_on_the_results": {"notes": ["By Löwdin's projections, V1's d orbitals hold 3.96 electrons, and dxy + dx²−y² − (dxz + dyz)/2 − dz² is −0.07, with z along the axis of Vzz; V2's d orbitals hold 3.97 electrons, and dxy + dx²−y² − (dxz + dyz)/2 − dz² is −0.01, with z along the axis of Vzz. These counts move charge from anions to cations, so they compare only between sites with like neighbours, and to about 0.03 electron. A positive imbalance makes Vzz more positive, but uneven p orbitals, which aren't counted, often outweigh it.", "At Co1, Co2, Co3 and Co4, a coarser mesh of k-points may change the gradient by up to a quarter, or by 0.04 × 10²¹ V/m² where it is small.", "Where the asymmetry is near 1, Vzz's sign and axis say little.", "The remaining notes are on the crystal's structure and ground state.", "The magnetic order is undecided, since the lowest states are too close to rank with confidence."]}, "run_times": {"this_property": ["r²SCAN single point with electric field gradients, 2 runs (10 atoms, spin-polarised): 3.2 min (1,760 k-points) and 7.2 min (4,131 k-points) on 16 vCPUs (AMD EPYC).", "r²SCAN single point (10 atoms, 800 k-points, spin-polarised): 1.7 min on 16 vCPUs (AMD EPYC).", "Together these used 3.2 vCPU-hours."]}}